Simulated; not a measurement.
{"formula": "P2SeO7", "space_group": "Pa-3", "property": "relaxed structure and formation energy", "method": {"name": "r²SCAN", "program": "dft", "known_error": "On oxides and halides in our tests, it missed measured formation enthalpies by 0.07 eV per atom and volumes by 1% on average. Its competing phases and elements may have used any of our builds. Put on one zero, their energies agreed within 0.13 meV per atom in nine of ten, but about one magnetic run in fifty ended in another state."}, "notes": ["A learned potential took the relaxation's first steps, and DFT finished it. No distortion of lower symmetry was looked for, except any that an order of spins or orbitals brings, so the crystal may be unstable against one.", "The hull is built from a list of measured and predicted phases of these elements, in the same method. Most of those were relaxed by a learned potential and then loosely by DFT, which in a few left the potential's cell as it was.", "A label such as O1 counts that element's sites, in the structure's order.", "Our list of phases has no other structure of this formula, so none was compared.", "The gap in r²SCAN is typically 20 to 30% too narrow, by our tests."], "structure": {"cell": {"a": 8.154}, "sites": [["P", "8c", 0.3876, 0.3876, 0.3876], ["Se", "4a", 0, 0, 0], ["O", "4b", 0.5, 0.5, 0.5], ["O", "24d", 0.0462, 0.7141, 0.3903]], "relaxed_in": "r²SCAN", "before_relaxation": {"source": "a calculated one from the Open Quantum Materials Database", "space_group": "Pa-3", "cell": {"a": 8.114}, "sites": [["P", "8c", 0.3864, 0.3864, 0.3864], ["Se", "4a", 0, 0, 0], ["O", "4b", 0.5, 0.5, 0.5], ["O", "24d", 0.0433, 0.7127, 0.3817]]}}, "values": {"formation_energy_eV_per_atom": -1.58, "energy_above_hull_meV_per_atom": 114, "cohesive_energy_eV_per_atom": 4.5, "band_gap_eV": 3.95, "gap_is_direct": true, "least_direct_gap_eV": 3.95, "density_g_per_cm3": 3.1, "volume_Å3_per_atom": 13.55, "magnetic_order": "none", "dimensions_of_bonding": 3, "is_polar": false, "nearest_neighbours_Å": {"P–O": 1.51, "Se–O": 2.0}, "neighbours": {"P": "4 O (3 at 1.51 and 1 at 1.59 Å)", "Se": "6 O at 2.00 Å [SeO₆ octahedron, angles 82 to 98°]", "O1": "2 P at 1.59 Å (180° apart)", "O2": "1 P at 1.51 Å and 1 Se at 2.00 Å (P–O–Se 153°)"}, "lowest_mixture_of_other_formulas": [{"formula": "P2O5", "space_group": "Pnma", "share_of_atoms": 0.7, "formation_energy_eV_per_atom": -2.118, "structure_is_from": "the Materials Project"}, {"formula": "SeO2", "space_group": "P4_2/mbc", "share_of_atoms": 0.3, "formation_energy_eV_per_atom": -0.705, "structure_is_from": "the Materials Project"}], "energy_above_that_mixture_meV_per_atom": 114}, "notes_on_the_results": {"notes": ["Through its 4 O, P shares corners with 1 P (P–O–P 180°) and 3 Se. Through its 6 O, Se shares corners with 6 P.", "The formation energy is relative to black P (measured enthalpies usually start from red P or else from white P, which lies higher), trigonal Se and O₂ molecules.", "No moments survive from a start with parallel spins.", "The band gap is direct, at R."]}, "run_times": {"relaxation_and_ground_state": ["The learned potential PET-MAD, first guess at the structure, which DFT may not use (40 atoms): 14 s on 4 vCPUs (AMD EPYC).", "r²SCAN single point (40 atoms, 3×3×3 k-mesh, spin-polarised): 22 s on 4 vCPUs (AMD EPYC).", "r²SCAN single point (40 atoms, 5×5×5 k-mesh): 9 s on 16 vCPUs (AMD EPYC).", "r²SCAN relaxation (40 atoms, 3×3×3 k-mesh, 6 steps): 12 s on 16 vCPUs (AMD EPYC).", "r²SCAN single point with band energies, 3 runs (40 atoms, 3×3×3 k-mesh): from 13 s (bands at 31 k-points) to 14 s (bands at 21 k-points) on 16 vCPUs (AMD EPYC), summing to 41 s.", "Together these used 19 vCPU-minutes."]}}